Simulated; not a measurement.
{"formula": "KNaSnF6", "space_group": "Pna2_1", "property": "Pockels effect", "method": {"name": "r²SCAN perturbation theory for χ⁽²⁾, the Raman tensors, the Born charges and the vibrations at Γ, in a clamped cell at 0 K and at low optical frequency", "program": "The DFT code, with our own scripts for combining those by Veithen, Gonze and Ghosez's formula", "known_error": "In our tests on ten bulk crystals with gaps over 1.5 eV in r²SCAN, a main entry was typically 16% from the measured one and 0.6 to 1.3 times it, but three or four times off against films of AlN and GaN, and other entries were rougher."}, "notes": ["r is in Voigt's notation, with x, y and z along a, b and c. Symmetry gives the entries that aren't listed, and all change sign in the inverted crystal.", "Each largest value is over all polarisations of the light and directions of the field. The field's sense, which isn't given, is the one that makes r positive, and its parts' signs follow that.", "A field E changes the refractive index n by −n³rE/2.", "A direction in square brackets is a lattice vector's.", "Where a cation has a lone pair, as Pb, Bi and Sn can, r²SCAN can greatly overstate the polar distortion, as it did in PbTiO₃ and Sn₂P₂S₆.", "The values leave out spin–orbit coupling.", "The remaining notes are on the crystal's structure and ground state.", "The gap of a halide in r²SCAN is typically 25 to 35% too narrow, by our tests."], "structure": {"cell": {"a": 11.779, "b": 5.977, "c": 8.11}, "sites": [["K", "4a", 0.0445, 0.0386, 0], ["Na", "4a", 0.1478, 0.5563, 0.2459], ["Sn", "4a", 0.1355, 0.5512, 0.7439], ["F", "4a", 0.0105, 0.2875, 0.282], ["F", "4a", 0.0408, 0.2814, 0.7027], ["F", "4a", 0.125, 0.6497, 0.5129], ["F", "4a", 0.141, 0.4538, 0.9763], ["F", "4a", 0.2092, 0.8342, 0.8069], ["F", "4a", 0.2198, 0.8996, 0.197]], "relaxed_in": "r²SCAN", "starting_structure": "a measured one from the Crystallography Open Database"}, "values": {"largest_r_pm_per_V": 0.39, "largest_n3r_pm_per_V": 1.02, "largest_n3r_over_the_permittivity_along_the_field_pm_per_V": 0.2, "of_the_largest_r": {"light_polarised": "at θ = 46° from z and φ = 0° from x", "field": "along [1 0 −1]", "electrons_part_pm_per_V": 0.01, "ions_part_pm_per_V": 0.38, "clamped_permittivity_along_the_field": 5.09, "vibrations_that_give_most": [{"frequency_cm-1": 266, "part_pm_per_V": 0.3, "kinetic_energy": "89% on F"}, {"frequency_cm-1": 225, "part_pm_per_V": -0.22, "kinetic_energy": "63% on F and 34% on Na"}]}, "of_the_largest_n3r_over_the_permittivity": {"light_polarised": "at θ = 46° from z and φ = 0° from x", "field": "at θ = 45° from z and φ = 180° from x", "refractive_index": 1.377, "r_pm_per_V": 0.39, "electrons_part_pm_per_V": 0.0, "ions_part_pm_per_V": 0.38, "clamped_permittivity_along_the_field": 4.96, "vibrations_that_give_most": [{"frequency_cm-1": 266, "part_pm_per_V": 0.26, "kinetic_energy": "89% on F"}]}, "r_pm_per_V": {"r51": -0.32, "r13": 0.24, "r23": 0.21, "r42": 0.21, "r33": 0.21}, "electrons_parts_pm_per_V": {"r51": -0.03, "r13": -0.03, "r23": 0.01, "r42": 0.01, "r33": -0.02}, "ions_parts_pm_per_V": {"r51": -0.29, "r13": 0.27, "r23": 0.21, "r42": 0.21, "r33": 0.23}, "refractive_indices_for_light_polarised": {"along a": 1.376, "along b": 1.383, "along c": 1.379}}, "ground_state": {"method": "r²SCAN", "program": "dft", "energy_above_hull_meV_per_atom": 0, "magnetic_order": "none"}, "notes_on_the_results": {"notes": ["The electrons' response keeps r²SCAN's own gap, which is about 6.4 eV on its k-mesh, though a mesh can miss the band edges. The cell is clamped, as above its acoustic resonances, so the part that a piezoelectric strain adds is left out.", "An assumed error of 0.06 eV/Å² in the force constants could change the largest r by about 0.07 pm/V.", "The product n³r is largest for about the same light and field as r.", "An assumed error of 0.06 eV/Å² in the force constants could change the r in the largest n³r over the permittivity by about 0.08 pm/V."]}, "run_times": {"this_property": ["r²SCAN DFPT Raman tensors and χ⁽²⁾ with their ground state (36 atoms, 12 k-points, 24-point k-mesh for the density and further k-points of its own for the field's response): 2.9 min on 16 vCPUs (Intel Xeon).", "r²SCAN DFPT Γ-point phonons, permittivity and Born charges with their ground state (36 atoms, 16 k-points, further k-points of its own for the field's response): 2.9 min on 16 vCPUs (Intel Xeon).", "Together these used 93 vCPU-minutes."]}}